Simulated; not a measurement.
{"formula": "Sr3Sn4", "space_group": "Cmcm", "property": "electric field gradients and quadrupole couplings", "method": {"name": "r²SCAN", "program": "dft", "known_error": "In our tests on 74 crystals, 83 quadrupole couplings of various elements lay typically 10% from the measured ones, and within 25% four times in five, though small ones can be far off."}, "notes": ["The gradients are for atoms at rest. Vzz is the tensor's principal value of largest size. A coupling is the size of eQVzz/h, for the isotope's tabulated quadrupole moment Q (Stone, IAEA, INDC(NDS)-0833, 2021). A site's number counts its element's sites in the structure's order.", "Spin–orbit coupling is left out, which can move the gradients at and beside Sn. In our tests it moved some heavy elements' by next to nothing, and Bi's in Bi₂Se₃ by over half."], "caution": "Some of these results are doubtful; see the notes after them.", "values": {"sites": {"Sr1": {"Vzz_1e21_V_per_m2": 2.04, "asymmetry": 0.02, "Vzz_axis": "along c", "isotope": "87Sr", "quadrupole_coupling_size_MHz": 15.0, "highest_NQR_line_MHz": 2.5}, "Sr2": {"Vzz_1e21_V_per_m2": -1.57, "asymmetry": 0.15, "Vzz_axis": "at 49° to its shortest bond (to Sn)", "isotope": "87Sr", "quadrupole_coupling_size_MHz": 11.6, "highest_NQR_line_MHz": 1.93}, "Sn1": {"Vzz_1e21_V_per_m2": -19.6, "asymmetry": 0.08}, "Sn2": {"Vzz_1e21_V_per_m2": 13.9, "asymmetry": 0.83}, "Sn3": {"Vzz_1e21_V_per_m2": -22.9, "asymmetry": 0.0}}}, "structure": {"cell": {"a": 4.941, "b": 12.005, "c": 15.71}, "sites": [["Sr", "4c", 0, 0.0125, 0.25], ["Sr", "8f", 0, 0.2966, 0.0982], ["Sn", "4a", 0, 0, 0], ["Sn", "4c", 0, 0.7311, 0.25], ["Sn", "8f", 0, 0.4158, 0.6022]], "relaxed_in": "r²SCAN", "starting_structure": "a calculated one from the Alexandria database"}, "ground_state": {"method": "r²SCAN", "program": "dft", "energy_above_hull_meV_per_atom": 57, "magnetic_order": "none"}, "notes_on_the_results": {"notes": ["At Sn1, Sn2 and Sn3, a coarser mesh of k-points may change the gradient by up to a quarter, or by 0.04 × 10²¹ V/m² where it is small.", "Where the asymmetry is near 1, Vzz's sign and axis say little."]}, "run_times": {"this_property": ["r²SCAN single point with electric field gradients, 2 runs (14 atoms): 16 s (192 k-points) and 24 s (480 k-points) on 16 vCPUs (AMD EPYC)."]}}